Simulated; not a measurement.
{"material": "amorphous Ta₀.₆Si₀.₄O₂.₃ on Ge", "family": "amorphous insulators on silicon, germanium and other cubic channels", "design": {"channel": "Ge", "host": "Ta", "guest": "Si", "share": 0.4, "nitrogen": 0}, "what": "one cell of amorphous Ta₀.₆Si₀.₄O₂.₃", "formula": "Ta18O69Si12", "method": "Quenched from the melt with the learned potential PET-MAD, which also gave the vibrations, and relaxed with its cell in r²SCAN (our DFT code). The gap with vibrations is from one snapshot, so its difference from the gap at rest is noisy. A gap is at Γ. It passes over one filled level for every 20 anions, and up to as many empty ones that are spread over fewer than ten atoms. The optical permittivity is from r²SCAN in VASP.", "check_against_measurements": {"summary": "This method failed its check, against internal photoemission from one group on 12 channels and photoemission from seven groups on silicon. Between channels, a change in the insulator's conduction edge over the channel's valence edge was 0.68 eV off (root mean square), where 0.5 was allowed and predicting no change gives 0.70. A change of insulator was 0.69 eV off for electrons, against 0.64, and 0.87 for holes, against 0.92. Without silica, both were about twice as far off as predicting no change. Against internal photoemission, the conduction edges of insulators other than silica lay 0.5 eV too low on silicon, on average, and 0.5 eV too high on germanium. Barriers for holes were 0.7 eV too high on average, and Al₂O₃'s and HfO₂'s on silicon 0.9 to 2.3 eV too high. Nine of the alloy channels weren't compared, SiGe among them. The channel's gap, which the barrier for electrons subtracts, is unchecked, as are the density, the permittivity and the bonds.", "properties": {}}, "caveats": ["By our own rule, a cell is partly crystallised if its cations' strongest Bragg peak is over half a perfect crystal's. Glassy ones have 0.15 to 0.4 of it, and some lie between.", "The hybrid's gaps of these glasses can miss those of real films by about 2 eV either way. Silica's is 9.9 eV against a measured 8.9 (Afanas'ev and Stesmans, 2000)."], "quench_ps": 13.8, "partly_crystallised": false, "density_g_cm3": 5.008, "optical_permittivity_zz": 3.096, "gap_ev": {"r2scan": 4.241, "hse06": 5.239, "dielectric_dependent_pbe0": 6.698, "dielectric_dependent_pbe0_with_vibrations": 6.437}, "cations": {"Si": {"anions_around": 4.0, "median_bond_angstrom": 1.622}, "Ta": {"anions_around": 5.5, "median_bond_angstrom": 1.952}}, "largest_force_left_ev_angstrom": 0.041, "structure_from_learned_potential": {"lattice_angstrom": [[11.67, 0.0, 0.0], [0.0, 11.67, 0.0], [0.0, 0.0, 11.67]], "sites_fractional": [["O", 0.6936, 0.6895, 0.177], ["Si", 0.1725, 0.2054, 0.0022], ["Ta", 0.5935, 0.7498, 0.0287], ["Si", 0.1908, 0.3293, 0.4454], ["O", 0.8773, 0.614, 0.8134], ["O", 0.0989, 0.7627, 0.5728], ["O", 0.0599, 0.5684, 0.656], ["Si", 0.7391, 0.0994, 0.2405], ["Si", 0.3598, 0.5653, 0.0414], ["O", 0.4964, 0.3296, 0.7731], ["O", 0.2345, 0.822, 0.2566], ["O", 0.7278, 0.2385, 0.2445], ["Ta", 0.9943, 0.7204, 0.687], ["Ta", 0.4649, 0.286, 0.4637], ["O", 0.7718, 0.3485, 0.6816], ["O", 0.5063, 0.2302, 0.9714], ["O", 0.4028, 0.988, 0.2238], ["O", 0.9351, 0.2242, 0.7598], ["Ta", 0.1878, 0.5751, 0.8112], ["O", 0.2022, 0.1139, 0.1043], ["Ta", 0.2836, 0.9539, 0.3401], ["Si", 0.9301, 0.513, 0.8986], ["O", 0.7919, 0.1967, 0.5051], ["O", 0.6913, 0.7584, 0.6935], ["O", 0.475, 0.5528, 0.694], ["O", 0.8921, 0.8246, 0.782], ["O", 0.2419, 0.1092, 0.3197], ["O", 0.8016, 0.48, 0.2545], ["O", 0.3207, 0.6593, 0.4739], ["Ta", 0.7709, 0.5562, 0.115], ["O", 0.1314, 0.3051, 0.0934], ["O", 0.8563, 0.3984, 0.8837], ["Ta", 0.4187, 0.6792, 0.6054], ["O", 0.2861, 0.5753, 0.1594], ["O", 0.2677, 0.6391, 0.672], ["O", 0.0897, 0.1555, 0.906], ["O", 0.8333, 0.0601, 0.3326], ["Ta", 0.1736, 0.6756, 0.2292], ["O", 0.7147, 0.6379, 0.97], ["O", 0.6424, 0.1747, 0.6717], ["O", 0.3987, 0.3765, 0.5808], ["O", 0.4235, 0.8271, 0.6618], ["Ta", 0.7641, 0.7453, 0.8351], ["O", 0.6199, 0.3356, 0.5094], ["O", 0.6227, 0.0267, 0.2661], ["O", 0.4093, 0.4408, 0.0084], ["Si", 0.7074, 0.2647, 0.5906], ["O", 0.6016, 0.9288, 0.5651], ["O", 0.5251, 0.3141, 0.3117], ["Si", 0.5277, 0.9374, 0.2177], ["O", 0.2879, 0.2538, 0.9399], ["O", 0.6532, 0.4398, 0.1041], ["Ta", 0.5627, 0.1803, 0.8188], ["O", 0.2855, 0.0276, 0.622], ["O", 0.0625, 0.0461, 0.7069], ["O", 0.3927, 0.9261, 0.4506], ["O", 0.5963, 0.5325, 0.3214], ["O", 0.1062, 0.7173, 0.8135], ["O", 0.177, 0.4531, 0.5028], ["Ta", 0.6578, 0.3855, 0.2574], ["O", 0.4659, 0.1364, 0.5064], ["O", 0.2804, 0.6131, 0.9381], ["O", 0.1086, 0.631, 0.3711], ["O", 0.3642, 0.2813, 0.1511], ["O", 0.2915, 0.4461, 0.7717], ["Ta", 0.1665, 0.6156, 0.5249], ["Ta", 0.1389, 0.0718, 0.5635], ["Ta", 0.7644, 0.0238, 0.9563], ["O", 0.318, 0.3133, 0.3831], ["O", 0.9082, 0.5453, 0.0333], ["Si", 0.396, 0.3009, 0.0155], ["O", 0.7661, 0.8617, 0.9654], ["O", 0.9957, 0.1061, 0.4856], ["Si", 0.4151, 0.4241, 0.712], ["O", 0.468, 0.655, 0.0572], ["Si", 0.8636, 0.0849, 0.4667], ["O", 0.9024, 0.0397, 0.8764], ["Si", 0.0009, 0.1137, 0.8103], ["O", 0.0641, 0.4907, 0.8773], ["O", 0.4649, 0.0746, 0.7446], ["Ta", 0.6082, 0.6916, 0.3473], ["O", 0.522, 0.8087, 0.2807], ["O", 0.1607, 0.9557, 0.4514], ["O", 0.5678, 0.8985, 0.0901], ["O", 0.6218, 0.0358, 0.8938], ["O", 0.5868, 0.7786, 0.8779], ["O", 0.8287, 0.9708, 0.5414], ["Ta", 0.445, 0.9874, 0.6039], ["O", 0.1798, 0.2281, 0.5408], ["O", 0.7346, 0.2126, 0.8723], ["O", 0.8716, 0.7366, 0.5781], ["Ta", 0.2231, 0.2371, 0.2198], ["Ta", 0.7399, 0.8381, 0.5536], ["Si", 0.8228, 0.2948, 0.7999], ["O", 0.7791, 0.0703, 0.1092], ["O", 0.1174, 0.3115, 0.3283], ["O", 0.0608, 0.6957, 0.1354], ["O", 0.5457, 0.6853, 0.4952], ["O", 0.7341, 0.7736, 0.4021]]}, "structure_after_r2scan": {"lattice_angstrom": [[12.024, 0.499, 0.077], [0.499, 11.248, 0.082], [0.077, 0.082, 11.541]], "sites_fractional": [["O", 0.6748, 0.6853, 0.1842], ["Si", 0.1808, 0.2075, 0.9931], ["Ta", 0.5761, 0.7426, 0.0438], ["Si", 0.1865, 0.3386, 0.4414], ["O", 0.8789, 0.6258, 0.8328], ["O", 0.0659, 0.7795, 0.5733], ["O", 0.067, 0.5711, 0.6604], ["Si", 0.748, 0.0821, 0.2384], ["Si", 0.3504, 0.5659, 0.0376], ["O", 0.4957, 0.3413, 0.7818], ["O", 0.2557, 0.83, 0.2469], ["O", 0.7288, 0.2243, 0.2593], ["Ta", 0.9736, 0.7242, 0.6886], ["Ta", 0.465, 0.2895, 0.4514], ["O", 0.7739, 0.3482, 0.6622], ["O", 0.5106, 0.2165, 0.9716], ["O", 0.4125, 0.0223, 0.2427], ["O", 0.9414, 0.2174, 0.7432], ["Ta", 0.1735, 0.5793, 0.8104], ["O", 0.2083, 0.1081, 0.0962], ["Ta", 0.2983, 0.951, 0.3448], ["Si", 0.9306, 0.507, 0.9072], ["O", 0.8043, 0.1747, 0.503], ["O", 0.6781, 0.7179, 0.702], ["O", 0.4566, 0.5681, 0.7054], ["O", 0.8395, 0.8378, 0.7381], ["O", 0.2157, 0.1015, 0.3252], ["O", 0.7952, 0.4772, 0.2811], ["O", 0.305, 0.684, 0.4773], ["Ta", 0.7664, 0.5416, 0.1329], ["O", 0.1359, 0.311, 0.0862], ["O", 0.8618, 0.4001, 0.8649], ["Ta", 0.3978, 0.6989, 0.614], ["O", 0.2803, 0.5743, 0.1588], ["O", 0.2499, 0.6647, 0.6771], ["O", 0.0994, 0.1696, 0.8952], ["O", 0.8471, 0.0332, 0.323], ["Ta", 0.1748, 0.6938, 0.2254], ["O", 0.7056, 0.6329, 0.9815], ["O", 0.6381, 0.1888, 0.6584], ["O", 0.4213, 0.3898, 0.5752], ["O", 0.4123, 0.8453, 0.6797], ["Ta", 0.7428, 0.7417, 0.8443], ["O", 0.6404, 0.3332, 0.4723], ["O", 0.6359, 0.0152, 0.2662], ["O", 0.4072, 0.4357, 0.0076], ["Si", 0.7158, 0.2607, 0.5739], ["O", 0.608, 0.9208, 0.588], ["O", 0.5156, 0.324, 0.2982], ["Si", 0.53, 0.9495, 0.2219], ["O", 0.2956, 0.2504, 0.9355], ["O", 0.6629, 0.4293, 0.1255], ["Ta", 0.57, 0.181, 0.813], ["O", 0.2985, 0.066, 0.6054], ["O", 0.087, 0.0376, 0.7074], ["O", 0.4099, 0.9234, 0.4582], ["O", 0.5841, 0.5345, 0.3349], ["O", 0.0786, 0.7245, 0.8185], ["O", 0.1891, 0.4683, 0.4954], ["Ta", 0.6611, 0.3778, 0.2929], ["O", 0.4899, 0.1351, 0.4961], ["O", 0.2687, 0.6144, 0.9341], ["O", 0.1069, 0.6579, 0.3692], ["O", 0.3604, 0.2698, 0.1505], ["O", 0.2841, 0.4483, 0.7579], ["Ta", 0.161, 0.6359, 0.5249], ["Ta", 0.1457, 0.0723, 0.5575], ["Ta", 0.7854, 0.027, 0.9439], ["O", 0.3153, 0.2925, 0.3961], ["O", 0.9006, 0.5204, 0.045], ["Si", 0.3977, 0.2917, 0.0142], ["O", 0.7887, 0.8607, 0.956], ["O", 0.0032, 0.0686, 0.4795], ["Si", 0.4121, 0.4332, 0.7115], ["O", 0.4508, 0.6565, 0.0514], ["Si", 0.8747, 0.054, 0.4596], ["O", 0.9313, 0.035, 0.8804], ["Si", 0.0174, 0.1121, 0.8073], ["O", 0.0632, 0.4879, 0.8846], ["O", 0.4704, 0.086, 0.7459], ["Ta", 0.5977, 0.6948, 0.3643], ["O", 0.514, 0.8174, 0.2836], ["O", 0.1937, 0.9343, 0.4692], ["O", 0.5565, 0.9044, 0.0904], ["O", 0.6473, 0.0313, 0.875], ["O", 0.5867, 0.7925, 0.8926], ["O", 0.8337, 0.9406, 0.5307], ["Ta", 0.4531, 0.9951, 0.6036], ["O", 0.1438, 0.2415, 0.5319], ["O", 0.7473, 0.2119, 0.8583], ["O", 0.8653, 0.6832, 0.581], ["Ta", 0.222, 0.2323, 0.2136], ["Ta", 0.7457, 0.8165, 0.579], ["Si", 0.8286, 0.2953, 0.783], ["O", 0.7808, 0.0661, 0.1013], ["O", 0.1272, 0.3362, 0.316], ["O", 0.0695, 0.7295, 0.128], ["O", 0.521, 0.6906, 0.5043], ["O", 0.7222, 0.7551, 0.4239]]}, "run_times": ["r²SCAN and HSE06 on the channel's crystal in our DFT code (8 atoms): 44 s on 16 vCPUs (Intel Xeon).", "melt, quench and vibrations of the glass with PET-MAD, 6 runs (99 atoms): 1,942 to 2,043 s each on 4 vCPUs (AMD EPYC).", "r²SCAN relaxation of the glass in our DFT code, 6 runs (99 atoms): 217 to 488 s each on 16 vCPUs (AMD EPYC, Intel Xeon).", "levels of the glass in our DFT code, once with HSE06 and twice with dielectric-dependent PBE0, 6 runs (99 atoms): 219 to 528 s each on 16 vCPUs (AMD EPYC, Intel Xeon).", "melt and quench of the insulator on the channel with PET-MAD, 10 runs (236 atoms): 1,180 to 1,805 s each on 16 vCPUs (AMD EPYC).", "r²SCAN relaxation of the stack in our DFT code, 10 runs (236 atoms): 239 to 751 s each on 16 vCPUs (AMD EPYC, Intel Xeon)."]}